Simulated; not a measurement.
{"material": "amorphous SiO₂/largely crystalline HfO₂ with an oxide layer of 50% Ac and 50% Hg", "family": "dipole layers between amorphous silica and largely crystalline hafnia", "design": {"dopant": "Hg", "codopant": "Ac", "share": 50}, "added_cations_1e14_per_cm2": {"Ac": 3.63, "Hg": 3.63}, "method": "Learned potentials made this structure. NEP89 quenched the two films, and PET-MAD relaxed them, and then, with every mass set to 25 u, melted the middle of the stack at 5000 K, held it at 3200 K for 4.5 ps, cooled it to 1400 K in 9 ps and then to 100 K, and relaxed it. r²SCAN at 500 eV (PAW, Γ point, dipole correction) then relaxed it for up to 12 steps, towards 0.12 eV/Å. Atoms tagged 0 stayed where the potentials put them, and those tagged 2 moved as one body. The undoped stacks' and crystalline oxides' values were calculated beforehand in the DFT code, with the same PAW files. A threshold shift is the vacuum step of a blank, which is the same stack with a layer of HfO₂, less this stack's.", "check_against_measurements": "This method missed its check: for six elements, differences between mean shifts were 0.32 V off, where 0.25 was allowed and predicting no change gives 0.44. That supports a large change's direction, and not its size. The other quantities are unchecked. No measured shift was compared for Ac. No measured shift was compared for Hg.", "limits": "There is no silicon channel, gate metal or fixed charge, and the layer was put at the interface by hand. The potentials have no explicit long-range electrostatics. PET-MAD's energies favour large dipoles more than r²SCAN's do, so it probably exaggerates differences between layers. The slab's free faces can set its gap. The melt's height is fixed by an assumed volume for each oxide, which the added thickness mostly repeats.", "note": "This is one small glass. Its step scatters from glass to glass by 0.6 to 1.2 V, depending on the layer, so only the mean of many is a prediction. A state's shares are as the DFT code divides it among the atoms, and another division would give other shares.", "zero_of_the_shifts": "The blank only adds HfO₂ to HfO₂, which should shift nothing, yet its vacuum step lies 0.26 ± 0.05 V from that of the stack with no layer, for an unknown cause. So the zero of these shifts is unsure by about that much, and those from the blank were mostly more negative than the measured ones.", "r2SCAN": {"vacuum_step_hafnia_less_silica_eV": -0.792, "slab_gap_eV": 2.333, "highest_filled_state_shares": {"Si": 0.0, "O": 0.79, "Hf": 0.04, "Hg": 0.16, "Ac": 0.01}, "lowest_empty_state_shares": {"Si": 0.02, "O": 0.51, "Hf": 0.04, "Hg": 0.41, "Ac": 0.02}, "threshold_shift_V": -0.449, "largest_force_left_eV_per_angstrom": 0.93, "dopants": {"Ac": {"effective_coordination_number": 5.69, "oxygen_bond_angstrom": 2.539, "share_of_its_oxygens_on_Si": 0.52, "share_of_its_oxygens_on_Hf": 0.48}, "Hg": {"effective_coordination_number": 3.06, "oxygen_bond_angstrom": 2.148, "share_of_its_oxygens_on_Si": 0.46, "share_of_its_oxygens_on_Hf": 0.54}}, "Si_O_Si_bridges": 43, "oxygens_on_one_Si": 11, "O_O_bonds": 0}, "structure_from_the_learned_potentials": {"cell_angstrom": [10.5, 10.5, 29.0], "elements": "Si Si O O O O Si Si O Si Si Si O O Si O O O O O Si Si Si O Si Si O O Si Si O Si O O O O O Si Si O O O O O O O O O O O Si O Si O O O Si O O O Si O O O O O O O O Si Si O O O O O Hf Hf Hf O O O Hf O O O O O Hf O Hf O Hf O O O O Hf O O Hf O Hf Hf Hf O O Hf Hf O Hf O O O O O Hf O O O O O Hf Hf Hf O Hf O Hf O O O O O O Hf O O O O O Hf O Hf Hg O O O Ac Hg O Ac O Hg Ac Ac Hg O O O O O", "tags": "111011101000100000101010100111110001000011100110010010100101111001100101112111111212122221212121122212221112112222121112212121122211112222221121111111111111111111", "positions_angstrom": [[4.192, 1.803, 11.512], [8.464, 0.71, 8.986], [2.038, 5.694, 9.316], [2.651, 1.291, 7.015], [1.125, 0.995, 18.059], [3.442, 9.192, 16.717], [6.397, 2.078, 13.566], [8.625, 1.405, 5.905], [8.463, 6.125, 11.062], [2.862, 2.906, 6.945], [1.826, 6.92, 8.298], [10.411, 3.842, 5.856], [3.938, 8.086, 10.436], [6.499, 3.457, 7.179], [7.624, 4.631, 7.223], [4.256, 3.054, 6.024], [7.015, 5.874, 6.399], [8.949, 10.359, 5.483], [6.353, 0.783, 14.531], [7.37, 8.236, 5.357], [0.426, 9.246, 9.849], [3.783, 0.12, 7.052], [2.881, 4.209, 9.937], [3.461, 9.398, 6.021], [8.642, 7.719, 11.183], [7.291, 8.768, 8.563], [8.755, 1.414, 7.548], [4.09, 1.62, 16.632], [0.725, 2.981, 11.942], [8.26, 2.767, 11.438], [7.957, 2.246, 12.981], [4.532, 6.604, 11.109], [2.096, 7.242, 5.152], [6.136, 8.044, 7.673], [7.091, 1.838, 5.419], [8.135, 8.29, 12.621], [9.135, 4.276, 6.768], [0.604, 6.722, 5.639], [6.324, 7.329, 6.21], [3.176, 3.6, 8.404], [0.48, 1.43, 12.495], [3.181, 2.064, 12.718], [8.18, 1.659, 10.25], [7.843, 4.937, 8.786], [9.776, 2.42, 5.274], [7.592, 8.265, 10.056], [1.217, 8.352, 8.77], [1.421, 3.504, 6.438], [3.222, 7.095, 7.475], [9.716, 3.407, 11.447], [3.409, 7.758, 5.997], [8.639, 8.682, 7.604], [7.284, 5.284, 10.275], [4.869, 7.239, 5.488], [3.199, 8.23, 19.418], [10.0, 7.893, 5.374], [8.78, 8.806, 5.956], [1.797, 9.887, 10.504], [7.026, 10.352, 8.811], [7.154, 3.909, 11.107], [10.087, 8.828, 16.42], [5.889, 6.131, 10.276], [4.125, 2.978, 10.453], [5.224, 0.85, 6.828], [3.758, 9.966, 8.513], [1.628, 3.42, 10.671], [3.574, 5.299, 11.111], [0.204, 5.249, 5.019], [0.657, 6.54, 7.257], [3.37, 9.592, 10.032], [5.748, 2.313, 6.307], [9.837, 10.351, 9.366], [6.331, 6.125, 20.413], [0.528, 8.567, 17.825], [8.005, 2.605, 23.976], [6.08, 9.613, 20.29], [0.379, 4.4, 19.647], [5.137, 1.016, 19.817], [10.48, 7.728, 19.704], [5.957, 8.187, 18.118], [9.45, 2.97, 19.322], [2.755, 6.109, 23.97], [7.531, 9.408, 18.545], [10.446, 2.608, 23.919], [2.391, 6.073, 15.574], [8.007, 6.103, 23.971], [2.748, 9.608, 23.973], [10.4, 7.86, 21.962], [9.151, 7.856, 23.548], [6.35, 0.728, 18.212], [6.564, 9.604, 22.448], [1.573, 4.216, 18.056], [9.152, 0.854, 23.551], [6.796, 5.98, 15.596], [7.677, 4.351, 22.159], [10.024, 4.402, 15.704], [3.384, 0.546, 19.09], [3.898, 0.856, 23.549], [5.15, 0.855, 21.964], [7.68, 0.852, 22.163], [7.764, 2.297, 18.417], [5.151, 7.854, 21.962], [3.898, 7.857, 23.546], [3.901, 4.357, 23.55], [5.056, 7.633, 19.808], [10.145, 5.977, 18.421], [1.991, 2.836, 15.874], [1.315, 6.109, 22.443], [0.602, 5.627, 16.616], [10.231, 7.337, 15.726], [6.565, 6.103, 22.448], [7.678, 7.856, 22.161], [5.15, 4.355, 21.966], [10.402, 0.856, 21.963], [8.753, 0.511, 19.141], [10.447, 6.108, 23.916], [2.672, 2.371, 17.796], [5.728, 3.388, 14.183], [1.28, 2.621, 20.328], [2.428, 7.86, 22.154], [2.43, 0.859, 22.157], [8.554, 9.071, 16.88], [6.564, 2.602, 22.449], [4.733, 10.495, 15.696], [1.312, 9.609, 22.443], [6.741, 4.027, 18.204], [2.326, 9.566, 18.312], [10.442, 9.609, 23.918], [1.315, 2.608, 22.445], [2.753, 2.608, 23.974], [4.125, 2.934, 19.209], [8.634, 8.198, 19.643], [6.49, 2.528, 20.307], [1.103, 6.147, 20.414], [5.189, 9.604, 23.916], [9.152, 4.353, 23.546], [5.195, 2.604, 23.922], [5.197, 6.108, 23.922], [8.0, 9.605, 23.981], [2.429, 4.358, 22.159], [0.894, 9.641, 20.188], [5.448, 4.426, 19.619], [10.401, 4.354, 21.96], [0.05, 1.058, 19.783], [1.555, 10.155, 13.095], [4.468, 5.922, 18.697], [5.702, 1.573, 12.155], [8.362, 2.258, 16.524], [10.398, 2.058, 15.057], [7.577, 4.096, 15.857], [4.122, 0.185, 10.98], [3.247, 3.92, 14.114], [1.048, 3.812, 13.29], [1.867, 7.829, 14.222], [5.652, 9.351, 12.816], [4.734, 6.973, 16.408], [7.783, 7.102, 14.275], [0.166, 10.065, 15.587], [3.817, 10.257, 14.039], [5.735, 8.714, 15.144], [4.878, 7.047, 12.616], [10.138, 8.267, 10.889]]}, "structure_after_r2SCAN": {"cell_angstrom": [10.5, 10.5, 29.0], "elements": "Si Si O O O O Si Si O Si Si Si O O Si O O O O O Si Si Si O Si Si O O Si Si O Si O O O O O Si Si O O O O O O O O O O O Si O Si O O O Si O O O Si O O O O O O O O Si Si O O O O O Hf Hf Hf O O O Hf O O O O O Hf O Hf O Hf O O O O Hf O O Hf O Hf Hf Hf O O Hf Hf O Hf O O O O O Hf O O O O O Hf Hf Hf O Hf O Hf O O O O O O Hf O O O O O Hf O Hf Hg O O O Ac Hg O Ac O Hg Ac Ac Hg O O O O O", "tags": "111011101000100000101010100111110001000011100110010010100101111001100101112111111212122221212121122212221112112222121112212121122211112222221121111111111111111111", "positions_angstrom": [[4.36, 1.918, 11.416], [8.482, 0.709, 8.981], [2.063, 5.714, 9.321], [2.651, 1.291, 7.015], [1.286, 1.326, 17.837], [3.576, 9.294, 16.629], [6.444, 2.24, 13.406], [8.625, 1.405, 5.905], [8.441, 6.155, 11.075], [2.862, 2.906, 6.945], [1.826, 6.92, 8.298], [10.411, 3.842, 5.856], [4.021, 8.18, 10.475], [6.499, 3.457, 7.179], [7.624, 4.631, 7.223], [4.256, 3.054, 6.024], [7.015, 5.874, 6.399], [8.949, 10.359, 5.483], [6.166, 0.948, 14.342], [7.37, 8.236, 5.357], [0.472, 9.257, 9.821], [3.783, 0.12, 7.052], [2.922, 4.277, 9.906], [3.461, 9.398, 6.021], [8.708, 7.736, 11.135], [7.291, 8.768, 8.563], [8.755, 1.414, 7.548], [3.957, 1.737, 16.309], [0.689, 3.116, 11.85], [8.301, 2.828, 11.384], [8.045, 2.334, 12.943], [4.587, 6.672, 11.103], [2.096, 7.242, 5.152], [6.136, 8.044, 7.673], [7.091, 1.838, 5.419], [8.305, 8.429, 12.548], [9.135, 4.276, 6.768], [0.604, 6.722, 5.639], [6.324, 7.329, 6.21], [3.176, 3.6, 8.404], [0.405, 1.534, 12.291], [3.49, 2.208, 12.734], [8.244, 1.675, 10.24], [7.843, 4.937, 8.786], [9.776, 2.42, 5.274], [7.602, 8.291, 10.065], [1.278, 8.389, 8.731], [1.421, 3.504, 6.438], [3.222, 7.095, 7.475], [9.719, 3.562, 11.321], [3.409, 7.758, 5.997], [8.639, 8.682, 7.604], [7.284, 5.309, 10.259], [4.869, 7.239, 5.488], [3.559, 8.632, 19.357], [10.0, 7.893, 5.374], [8.78, 8.806, 5.956], [1.826, 9.893, 10.525], [7.026, 10.352, 8.811], [7.155, 3.932, 11.076], [10.387, 8.891, 16.271], [5.892, 6.162, 10.226], [4.205, 3.113, 10.401], [5.224, 0.85, 6.828], [3.758, 9.966, 8.513], [1.701, 3.466, 10.656], [3.587, 5.391, 11.122], [0.204, 5.249, 5.019], [0.657, 6.54, 7.257], [3.401, 9.654, 10.042], [5.748, 2.313, 6.307], [9.856, 10.343, 9.361], [6.659, 6.416, 20.231], [0.804, 8.789, 17.681], [8.284, 2.906, 23.798], [6.384, 9.921, 20.093], [0.562, 4.708, 19.575], [5.385, 1.291, 19.643], [10.685, 7.982, 19.527], [6.229, 8.485, 17.914], [9.681, 3.237, 19.126], [3.034, 6.41, 23.792], [7.791, 9.712, 18.292], [10.725, 2.908, 23.741], [2.648, 6.379, 15.404], [8.286, 6.404, 23.793], [3.027, 9.909, 23.796], [10.679, 8.161, 21.784], [9.43, 8.157, 23.371], [6.511, 1.014, 17.984], [6.843, 9.905, 22.271], [1.88, 4.532, 18.11], [9.431, 1.154, 23.373], [7.116, 6.144, 15.5], [7.956, 4.652, 21.981], [10.124, 4.516, 15.701], [3.593, 0.902, 18.923], [4.177, 1.157, 23.371], [5.429, 1.156, 21.786], [7.958, 1.153, 21.985], [7.97, 2.58, 18.247], [5.43, 8.155, 21.784], [4.177, 8.158, 23.368], [4.18, 4.658, 23.373], [5.395, 7.952, 19.668], [10.412, 6.191, 18.255], [2.164, 3.622, 15.872], [1.594, 6.41, 22.265], [0.948, 5.582, 16.497], [10.5, 7.389, 15.638], [6.844, 6.404, 22.27], [7.957, 8.157, 21.983], [5.429, 4.656, 21.788], [10.681, 1.157, 21.785], [8.953, 0.803, 18.956], [10.726, 6.409, 23.738], [2.867, 2.705, 17.711], [5.825, 3.598, 13.954], [1.518, 2.892, 20.151], [2.707, 8.161, 21.977], [2.709, 1.16, 21.98], [8.885, 9.38, 16.625], [6.843, 2.903, 22.271], [4.696, 10.614, 15.542], [1.591, 9.91, 22.266], [6.982, 4.328, 18.027], [2.552, 9.855, 18.273], [10.721, 9.91, 23.74], [1.594, 2.909, 22.268], [3.032, 2.909, 23.797], [4.432, 3.227, 18.943], [8.85, 8.473, 19.387], [6.744, 2.794, 20.121], [1.359, 6.459, 20.251], [5.468, 9.905, 23.738], [9.431, 4.654, 23.368], [5.474, 2.905, 23.745], [5.476, 6.409, 23.744], [8.279, 9.906, 23.804], [2.708, 4.659, 21.981], [1.126, 9.932, 19.981], [5.73, 4.724, 19.48], [10.68, 4.655, 21.783], [0.249, 1.37, 19.607], [2.018, 10.925, 12.947], [4.706, 6.234, 18.631], [5.885, 1.67, 11.947], [8.509, 2.355, 16.336], [10.671, 2.265, 15.121], [7.709, 4.187, 15.622], [4.142, 0.304, 10.938], [3.417, 4.381, 13.804], [1.104, 3.842, 13.224], [2.248, 8.343, 14.694], [5.873, 9.408, 12.655], [5.066, 7.065, 16.334], [8.164, 7.298, 14.274], [0.673, 9.952, 15.293], [3.565, 9.961, 13.871], [5.8, 8.938, 14.963], [4.983, 7.081, 12.601], [10.215, 8.197, 10.794]]}, "run_times": ["melt and quench of 2 cells with the learned potential PET-MAD, 64 runs (162 atoms): 2,187 to 12,971 s each on 4 vCPUs (AMD EPYC, Intel Xeon).", "r²SCAN relaxation, 117 runs (162 atoms): 395 to 4,771 s each on 16 vCPUs (AMD EPYC, Intel Xeon).", "HSE06 single point (162 atoms): 1,364 s on 16 vCPUs (AMD EPYC)."]}